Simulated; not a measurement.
{"formula": "BaSr2Ga", "space_group": "P4/mmm", "property": "plasma frequency and Fermi velocity", "method": {"name": "r²SCAN", "program": "The DFT code and BoltzTraP2 26.3.1", "known_error": "In our tests on 28 metals, its plasma frequencies missed the measured ones by 13% in the median and were mostly too high, most of all in the magnets Fe and FeSn, at 1.7 and 2.6 times the measured."}, "notes": ["BoltzTraP2 interpolated the bands from 162 irreducible k-points. The sums over the Fermi surface are at 300 K, without spin–orbit coupling. The plasma frequency is Drude's, unscreened. All electrons are taken to have one mean free path λ, which isn't calculated. Correlations that make electrons heavier are left out.", "These are the figures of the magnetic order that is given, and can change much with that order."], "caution": "The crystal's structure or ground state is in some doubt; see the notes after the results.", "values": {"plasma_frequency_eV": 2.89, "rms_fermi_velocity_1e5_m_per_s": 4.9, "resistivity_times_mean_free_path_1e-16_ohm_m2": 30.6, "lowest_plasma_frequency_eV": 0.51, "highest_plasma_frequency_eV": 3.52, "resistivity_times_mean_free_path_along_best_axis_1e-16_ohm_m2": 20.7, "resistivity_times_mean_free_path_along_worst_axis_1e-16_ohm_m2": 708}, "structure": {"cell": {"a": 3.99, "c": 10.98}, "sites": [["Ba", "1a", 0, 0, 0], ["Sr", "2h", 0.5, 0.5, 0.3315], ["Ga", "1b", 0, 0, 0.5]], "relaxed_in": "r²SCAN", "starting_structure": "a calculated one from the Alexandria database"}, "ground_state": {"method": "r²SCAN", "program": "dft", "energy_above_hull_meV_per_atom": 56, "magnetic_order": "antiferromagnetic"}, "notes_on_the_results": {"notes": ["The plasma frequency is 3.52 eV in the ab plane and 0.51 along c, with a root mean square of 2.89. On their own k-mesh, these sums have 0.58 states per eV and atom at the Fermi level.", "The resistivity times λ is 20.7 × 10⁻¹⁶ Ω m² in the ab plane and 708 along c, with a harmonic mean of 30.6.", "The remaining notes are on the crystal's structure and ground state.", "DFT often gives a metal weak moments that the real one lacks, so this one's may not be real."]}, "run_times": {"this_property": ["r²SCAN single point with band energies, 5 runs (8 atoms, 324 k-points, spin-polarised): from 20 s (bands at 40 k-points) to 50 s (bands at 77 k-points) on 16 vCPUs (Intel Xeon), summing to 2.8 min.", "BoltzTraP2, band interpolation and Boltzmann transport, 3 runs (8 atoms, 12 bands): from 6 s (40 irreducible k-points) to 7 s (77 irreducible k-points) on 4 vCPUs (AMD EPYC), summing to 19 s.", "Together these used 46 vCPU-minutes."]}}